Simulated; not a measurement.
{"formula": "CuBe2GaTe4", "space_group": "I-42m", "property": "Seebeck coefficient against doping and temperature", "of": {"carriers": "electrons"}, "method": {"name": "Boltzmann equation at a constant relaxation time, on HSE06's bands with spin–orbit coupling, as our own script fitted them to its levels and r²SCAN's", "program": "The DFT code and BoltzTraP2 26.3.1", "known_error": "In our tests on 16 doped crystals with gaps under 1 eV in r²SCAN, it missed 66 measured coefficients by 20 μV/K in the median, and nine in ten by under 70."}, "notes": ["BoltzTraP2 interpolated the bands from 132 k-points that symmetry leaves distinct, and misses further points near the edges by about 1 meV.", "Each mass is that of one parabolic band with as many electrons and the same conductivity or Seebeck coefficient.", "The values without an axis are for grains of all orientations side by side.", "While one sign of carrier conducts, the coefficient depends on how the relaxation time changes with energy, and not on its length. The second set of values has scattering in proportion to the density of states, which in doped crystals missed measurements by more, nearly always falling short, and sometimes had the wrong sign.", "Doping only moves the Fermi level in the static crystal's bands, which is crude at 10²¹ per cm³. Phonon drag and polarons are left out, and whether the crystal can be so doped or so heated isn't calculated.", "The remaining notes are on the crystal's structure and ground state.", "r²SCAN+rVV10 puts Cu's and Ag's filled d levels too high, so such a compound's gap is typically 0.6 to 1.1 eV too narrow, and can close.", "With spin–orbit coupling a gap in r²SCAN+rVV10 is usually too narrow, so it needn't be nearer the real one than the gap without."], "caution": "Some of these results are doubtful; see the notes after them.", "structure": {"cell": {"a": 5.818, "c": 11.63}, "sites": [["Cu", "2a", 0, 0, 0], ["Be", "4d", 0, 0.5, 0.25], ["Ga", "2b", 0, 0, 0.5], ["Te", "8i", 0.2443, 0.2443, 0.1332]], "relaxed_in": "r²SCAN+rVV10", "starting_structure": "a calculated one, made by putting other elements into a structure from the Materials Project or the Crystallography Open Database and relaxing it with the learned potential PET-OMat"}, "values": {"net_doping_per_cm3": [1e+18, 1e+19, 1e+20, 1e+21], "seebeck_coefficient_microvolt_per_K": {"300 K": [-355, -170, -51, null], "600 K": [-449, -256, -102, null], "900 K": [-514, -319, -153, null]}, "seebeck_coefficient_with_scattering_by_density_of_states_microvolt_per_K": {"300 K": [-302, -124, -20, null], "600 K": [-390, -198, -47, null], "900 K": [-442, -247, -76, null]}, "seebeck_coefficient_by_axis_microvolt_per_K": {"a": {"300 K": [-356, -171, -52, null], "600 K": [-451, -258, -104, null], "900 K": [-516, -322, -156, null]}, "c": {"300 K": [-354, -169, -50, null], "600 K": [-447, -254, -99, null], "900 K": [-510, -315, -148, null]}}, "conductivity_over_relaxation_time_1e18_per_ohm_m_s": {"300 K": [0.078, 0.76, 6.2, null], "600 K": [0.071, 0.69, 5.9, null], "900 K": [0.063, 0.62, 5.5, null]}, "conductivity_over_relaxation_time_by_axis_1e18_per_ohm_m_s": {"a": {"300 K": [0.072, 0.7, 5.8, null], "600 K": [0.066, 0.65, 5.6, null], "900 K": [0.059, 0.59, 5.2, null]}, "c": {"300 K": [0.091, 0.88, 6.9, null], "600 K": [0.081, 0.79, 6.6, null], "900 K": [0.071, 0.7, 6.1, null]}}, "undoped_seebeck_coefficient_microvolt_per_K": {"900 K": -19}, "undoped_seebeck_coefficient_with_scattering_by_density_of_states_microvolt_per_K": {"900 K": -296}, "undoped_seebeck_coefficient_by_axis_microvolt_per_K": {"a": {"900 K": 29}, "c": {"900 K": -108}}, "undoped_conductivity_over_relaxation_time_1e18_per_ohm_m_s": {"900 K": 0.00068}, "undoped_conductivity_over_relaxation_time_by_axis_1e18_per_ohm_m_s": {"a": {"900 K": 0.00067}, "c": {"900 K": 0.0007}}, "undoped_carriers_of_each_sign_per_cm3": {"900 K": 5600000000000000.0}, "fermi_level_above_the_conduction_band_bottom_eV": {"300 K": [-0.04, 0.03, 0.2, null], "600 K": [-0.14, -0.01, 0.18, null], "900 K": [-0.27, -0.08, 0.15, null]}, "conductivity_mass_in_electron_masses": {"300 K": [0.36, 0.37, 0.45, null], "600 K": [0.4, 0.41, 0.48, null], "900 K": [0.44, 0.45, 0.51, null]}, "seebeck_mass_in_electron_masses": {"300 K": [0.34, 0.34, 0.37, null], "600 K": [0.35, 0.36, 0.4, null], "900 K": [0.39, 0.4, 0.45, null]}, "highest_power_factor_over_relaxation_time_1e10_W_per_m_K2_s": {"300 K": 3.2, "600 K": 12, "900 K": 25}, "doping_at_that_power_factor_per_cm3": {"300 K": 6e+20, "600 K": 7e+20, "900 K": 8e+20}, "seebeck_coefficient_at_that_power_factor_microvolt_per_K": {"300 K": -34, "600 K": -65, "900 K": -91}, "with_a_coefficient_of_at_least_100_microvolt_per_K": {"highest_power_factor_over_relaxation_time_1e10_W_per_m_K2_s": {"300 K": 2.3, "600 K": 6.2, "900 K": 21}, "doping_at_that_power_factor_per_cm3": {"300 K": 2e+19, "600 K": 6e+19, "900 K": 5e+20}, "seebeck_coefficient_at_that_power_factor_microvolt_per_K": {"300 K": -139, "600 K": -130, "900 K": -101}}, "gap_of_these_bands_eV": 1.37}, "ground_state": {"method": "r²SCAN+rVV10", "program": "dft", "energy_above_hull_meV_per_atom": 18, "magnetic_order": "none"}, "notes_on_the_results": {"notes": ["The bands are r²SCAN's, corrected by a fit to HSE06's own levels at 51 k-points. Near the edges the fit misses a point that is left out of it by about 2 meV, on average.", "The bands have a gap of 1.37 eV, against a gap of 0.87 eV in r²SCAN with spin–orbit coupling.", "Within 0.3 eV of their bottom, the conduction bands have minima at the zone-boundary point k = (0, 0, 1) (one valley). Here k is in the reciprocal axes of the conventional cell. Valleys with a barrier of under 15 meV between them count as one.", "The undoped values hang on the gap, and the coefficient above all on the assumption that electrons and holes have the same relaxation time. At 900 K they hold only for a perfect crystal, since a real one's defects can outnumber so few carriers. At 300 and 600 K the gap is too wide for the sums to give them.", "A null Seebeck coefficient at one doping is where the Fermi level would lie over 0.5 eV beyond the gap, which wasn't calculated.", "The highest power factor is sought among the dopings of 10¹⁷ to 10²¹ per cm³ that give the coefficient the carriers' own sign, and leave the Fermi level within 0.5 eV of the gap. At 300, 600 and 900 K it is still rising at one of those limits. At 300, 600 and 900 K its coefficient is under 100 μV/K in size, so the carriers' own conduction of heat would leave a poor thermoelectric."]}, "run_times": {"this_property": ["r²SCAN single point, 2 runs (8 atoms): 9 s (75 k-points) and 18 s (200 k-points) on 4 vCPUs (AMD EPYC).", "r²SCAN single point with band energies, 2 runs (8 atoms, 75 k-points): 14 s (bands at 16 k-points) and 19 s (bands at 49 k-points) on 4 vCPUs (AMD EPYC).", "r²SCAN+SOC single point with band energies, 3 runs (8 atoms, 75 k-points): from 23 s (bands at 27 k-points) to 38 s (bands at 57 k-points) on 16 vCPUs (AMD EPYC), summing to 93 s.", "r²SCAN+SOC single point with band energies, 2 runs (8 atoms, 75 k-points): 27 s (bands at 3 k-points) and 28 s (bands at 5 k-points) on 4 vCPUs (AMD EPYC).", "Gaussian-process model of a hybrid's correction to the bands, 3 runs: 2 s each on 4 vCPUs (AMD EPYC), summing to 6 s.", "HSE06+SOC single point with band energies, 2 runs (8 atoms, 16 k-points, light settings): 4.0 min (bands at 26 k-points) and 4.7 min (bands at 20 k-points) on 16 vCPUs (AMD EPYC).", "BoltzTraP2, band interpolation and Boltzmann transport (8 atoms, 12 bands, 132 irreducible k-points): 6 s on 4 vCPUs (AMD EPYC).", "BoltzTraP2, band interpolation and search for valleys (8 atoms, 12 bands, 132 irreducible k-points): 4 s on 4 vCPUs (AMD EPYC).", "Together these used 2.9 vCPU-hours."]}}